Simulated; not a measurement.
{"material": "amorphous Zn₇₁Ge₁₅W₁₄ oxide", "nominal_atomic_percent": {"Ge": 6.17, "O": 58.85, "W": 5.76, "Zn": 29.22}, "how_its_cells_were_made": "The learned potential PET-MAD-S 1.6 cooled 6 melts of about 100 atoms (starting temperature 2200 to 2800 K) at 51 to 150 K/ps, with its pressure corrected to DFT's, to 45% of their starting temperature, and then to 300 K in a few ps. VASP, in r²SCAN+rVV10 without spin, then relaxed each glass's atoms and volume at 0 K. Springs kept the hot anions from pairing. So fast a quench leaves more disorder than a real glass has, and the composition may really crystallise or unmix.", "cell": "Number 6 of 6. One cell's values scatter about the glass's.", "atoms_in_the_cell": {"Ge": 6, "O": 59, "W": 6, "Zn": 29}, "structure": {"method": "A learned potential's quench, last relaxed in r²SCAN+rVV10 by our DFT code.", "cubic_cell_side_angstrom": 10.788, "positions_angstrom": {"Ge": [[10.72, 6.62, 9.71], [1.87, 8.36, 5.12], [0.24, 4.39, 1.34], [5.83, 10.39, 2.96], [8.34, 5.5, 10.72], [9.03, 9.68, 2.8]], "O": [[1.26, 9.64, 6.18], [1.04, 7.85, 9.23], [1.99, 4.07, 1.29], [7.21, 9.29, 2.72], [7.28, 5.71, 1.29], [2.36, 4.41, 4.33], [6.85, 8.61, 8.73], [4.52, 3.93, 1.48], [1.5, 0.5, 0.77], [2.94, 9.17, 3.92], [2.16, 7.03, 2.72], [9.57, 9.36, 8.64], [6.12, 5.8, 7.17], [4.91, 4.46, 9.75], [6.19, 1.13, 2.23], [1.84, 0.0, 8.76], [8.87, 3.15, 7.75], [6.3, 7.9, 5.46], [7.65, 10.33, 0.06], [5.79, 2.66, 7.45], [0.31, 4.35, 6.05], [0.12, 1.66, 4.29], [4.86, 0.12, 9.8], [0.44, 7.37, 4.76], [7.88, 4.52, 5.44], [7.97, 6.63, 3.97], [9.5, 8.23, 2.0], [9.03, 7.04, 10.12], [7.42, 0.51, 8.12], [9.59, 1.26, 9.87], [3.19, 7.49, 5.89], [10.65, 5.47, 8.44], [10.46, 5.2, 2.84], [4.42, 10.13, 7.23], [0.86, 2.88, 8.55], [2.85, 8.5, 0.61], [3.34, 4.68, 7.05], [8.57, 6.78, 6.64], [4.96, 7.27, 2.35], [4.47, 9.89, 1.99], [5.3, 5.47, 4.59], [5.21, 10.56, 4.58], [2.76, 1.74, 5.99], [7.54, 5.11, 9.24], [2.45, 1.61, 3.01], [0.49, 6.12, 0.55], [9.23, 9.62, 4.57], [7.72, 1.54, 4.95], [7.89, 3.27, 2.66], [10.34, 0.8, 7.06], [4.69, 2.75, 4.39], [9.37, 0.54, 2.21], [10.67, 2.6, 1.76], [4.35, 7.36, 9.1], [9.53, 4.21, 0.27], [0.68, 10.14, 3.06], [7.03, 2.58, 10.77], [2.44, 5.21, 9.73], [3.18, 2.38, 10.1]], "W": [[0.87, 0.97, 2.34], [3.47, 8.24, 2.26], [7.99, 9.96, 9.15], [6.69, 6.14, 5.47], [3.41, 3.99, 10.7], [10.15, 2.0, 8.34]], "Zn": [[6.53, 3.46, 9.08], [7.46, 2.73, 6.36], [8.6, 4.85, 3.47], [6.43, 2.39, 3.8], [4.47, 5.72, 8.21], [7.0, 7.33, 2.39], [3.45, 5.66, 5.31], [3.44, 3.55, 3.04], [5.44, 0.83, 7.93], [8.85, 2.14, 0.77], [4.75, 8.97, 5.72], [9.09, 1.97, 3.72], [1.31, 2.86, 5.27], [2.92, 0.38, 10.24], [4.79, 9.13, 8.93], [3.71, 0.99, 4.42], [2.7, 7.22, 9.96], [7.53, 6.84, 8.29], [4.23, 3.11, 6.29], [9.25, 7.82, 5.2], [10.63, 10.78, 5.28], [6.44, 3.84, 1.4], [0.75, 5.44, 4.49], [2.63, 0.22, 7.1], [0.65, 9.47, 8.27], [9.45, 5.01, 6.88], [6.09, 0.87, 0.3], [1.5, 4.62, 7.74], [0.29, 7.27, 2.25]]}}, "density": {"method": "The volume that VASP's r²SCAN+rVV10 gave after the learned potential's quench.", "known_error": "It was 4% from the measured density (root mean square) in 45 oxide glasses and dense films.", "g_per_cm3": 5.79}, "thermal_conductivity": {"method": "Calculated by the harmonic theory of Allen and Feldman, in r²SCAN+rVV10 without spin, by our plane-wave PAW DFT code. That relaxed the cell's atoms again at its volume, to 0.003 eV/Å, and found its force constants by perturbation theory, at 500 eV and Γ. They were interpolated to 4×4×4 wavevectors, with the long-ranged forces of the Born charges. A mode's diffusivity sums its couplings to the others by the heat flux, and we gave that sum's delta function a Gaussian's standard deviation of 0.98 meV, which is four spacings of the lower half of the modes. The modes have Bose–Einstein statistics, and the structure is frozen at every temperature. Anharmonicity, the long free paths of sound waves, any electrons' heat and a film's interfaces are left out.", "known_error": "It usually reads low, and it failed its check on films. For about 55 bulk oxide glasses at room temperature, it gave a median 0.8 of the measured value, and 0.65 to 1.1 for eight in ten. About a quarter of those were measured as diffusivities, which we multiplied by our own heat capacities. For 19 oxide and nitride films the median was 0.8 too, but that range was 0.5 to 1.6, and it predicted the changes between one laboratory's films no better than assuming none. In–Zn and In–Ga–Zn oxides read 0.45 to 0.75, and no oxide of Hf or Zr could be checked. Other temperatures are nearly unchecked, and the cold values can be much lower still, as Si₃N₄'s was at 100 K.", "at_300_k_w_per_m_k": 0.66, "along_x_y_and_z_at_300_k_w_per_m_k": [0.756, 0.632, 0.592], "by_temperature_w_per_m_k": {"100 K": 0.42, "150 K": 0.522, "200 K": 0.586, "250 K": 0.63, "300 K": 0.66, "400 K": 0.698, "500 K": 0.72, "600 K": 0.733}}, "dielectric_response": {"method": "Perturbation theory in r²SCAN+rVV10 by our DFT code, on a shifted 2×2×2 mesh, with the ions' part from the harmonic modes at Γ. One soft mode can dominate that part in a cell.", "known_error": "These weren't themselves checked against measurements. In 356 oxide cells both constants were a median 2% above those of a method in VASP, whose static constant erred by about 25% against measured oxides. That one was 1.6 to 1.8 times too high for five of nine films with much La or Zr, and only 0.4 to 0.6 of the four highest measured constants, those of Nb₂O₅, SrTa₂O₆, LaLuO₃ and a bismuth borate.", "electronic_dielectric_constant": 3.85, "static_dielectric_constant": 13.7, "mean_born_charges_e": {"Ge": 3.5, "O": -1.94, "W": 4.95, "Zn": 2.2}}, "notes_on_the_results": {"remarks": ["1 of the 6 melts showed Bragg peaks at first, and ended amorphous only when cooled again, faster."]}, "run_times": ["r²SCAN+rVV10 relaxation, perturbation theory with a field and Allen–Feldman sums in our DFT code (100 atoms): 549 s on 16 vCPUs (AMD EPYC)."]}